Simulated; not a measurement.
{"formula": "Ti3TaIn2", "space_group": "P-3m1", "property": "electric field gradients and quadrupole couplings", "method": {"name": "r²SCAN", "program": "dft", "known_error": "In our tests on 74 crystals, none a known magnet or with a U, 83 quadrupole couplings lay typically 10% from the measured ones, but small ones can be far off, and in four salts with nearly degenerate d orbitals Fe's Mössbauer splittings were mostly 1.6 to 3 times too large."}, "notes": ["The gradients are for atoms at rest. Vzz is the tensor's principal value of largest size. A coupling is the size of eQVzz/h, for the isotope's tabulated quadrupole moment Q (Stone, IAEA, INDC(NDS)-0833, 2021). A site's number counts its element's sites in the structure's order.", "Spin–orbit coupling is left out, which can move the gradients at and beside Ta and In. In our tests it moved some heavy elements' by next to nothing, and Bi's in Bi₂Se₃ by over half.", "The gradients are those of the magnetic state, whose order, uneven filling of the orbitals or slight distortion can give a site a gradient or an asymmetry that the structure's symmetry forbids. Where it makes a site's atoms differ, the largest is given. An NQR line leaves out the hyperfine field of that order, which would split it."], "caution": "Some of these results are doubtful; see the notes after them.", "values": {"sites": {"Ti1": {"Vzz_1e21_V_per_m2": -4.71, "asymmetry": 0.0, "isotope": "49Ti", "quadrupole_coupling_size_MHz": 28.2, "highest_NQR_line_MHz": 6.03}, "Ti2": {"Vzz_1e21_V_per_m2": 3.24, "asymmetry": 0.0, "isotope": "49Ti", "quadrupole_coupling_size_MHz": 19.3, "highest_NQR_line_MHz": 4.15}, "Ta": {"Vzz_1e21_V_per_m2": -3.39, "asymmetry": 0.0, "isotope": "181Ta", "quadrupole_coupling_size_MHz": 260, "highest_NQR_line_MHz": 55.6}, "In": {"Vzz_1e21_V_per_m2": 2.07, "asymmetry": 0.0, "Vzz_axis": "along c (towards a neighbouring Ti)", "isotope": "115In", "quadrupole_coupling_size_MHz": 38.6, "highest_NQR_line_MHz": 6.44}}}, "structure": {"cell": {"a": 4.678, "c": 5.794}, "sites": [["Ti", "1a", 0, 0, 0], ["Ti", "2d", "1/3", "2/3", 0.3257], ["Ta", "1b", 0, 0, 0.5], ["In", "2d", "1/3", "2/3", 0.8069]], "relaxed_in": "r²SCAN", "starting_structure": "a guess, made by putting other elements into a known structure and scaling its cell"}, "ground_state": {"method": "r²SCAN", "program": "dft", "energy_above_hull_meV_per_atom": 19, "magnetic_order": "antiferromagnetic", "kind_of_order_is_decided_in_this_method": false}, "notes_on_the_results": {"notes": ["By Löwdin's projections, In's p orbital along the axis of Vzz holds 0.89 electrons, and the two across it 0.93 each on average. These counts move charge from anions to cations, so they compare only between sites with like neighbours, and to about 0.03 electron. In our tests an imbalance of under 0.2 electron followed the gradient poorly.", "At Ti1, Ti2 and Ta, a coarser mesh of k-points may change the gradient by up to a quarter, or by 0.04 × 10²¹ V/m² where it is small.", "The remaining notes are on the crystal's structure and ground state.", "The magnetic order is undecided, since the lowest states are too close to rank with confidence. Only some starts reach its moments, and DFT often gives such a metal moments that the real one lacks, so this one's may not be real."]}, "run_times": {"this_property": ["r²SCAN single point with electric field gradients, 2 runs (12 atoms, spin-polarised): 19 s (540 k-points) and 39 s (1,125 k-points) on 16 vCPUs (AMD EPYC).", "r²SCAN single point (12 atoms, 540 k-points, spin-polarised): 21 s on 16 vCPUs (AMD EPYC).", "Together these used 21 vCPU-minutes."]}}